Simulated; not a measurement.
{"material": "amorphous SiO₂/largely crystalline HfO₂ with an oxide layer of 75% Ti and 25% C", "family": "dipole layers between amorphous silica and largely crystalline hafnia", "design": {"dopant": "Ti", "codopant": "C", "share": 25}, "added_cations_1e14_per_cm2": {"C": 1.81, "Ti": 5.44}, "method": "Learned potentials made this structure. NEP89 quenched the two films, and PET-MAD relaxed them, and then, with every mass set to 25 u, melted the middle of the stack at 5000 K, held it at 3200 K for 4.5 ps, cooled it to 1400 K in 9 ps and then to 100 K, and relaxed it. r²SCAN at 500 eV (PAW, Γ point, dipole correction) then relaxed it for up to 12 steps, towards 0.12 eV/Å. Atoms tagged 0 stayed where the potentials put them, and those tagged 2 moved as one body. The undoped stacks' and crystalline oxides' values were calculated beforehand in the DFT code, with the same PAW files. A threshold shift is the vacuum step of a blank, which is the same stack with a layer of HfO₂, less this stack's. In trials with C alone, no chain of bonds joined the silica to the hafnia in 12 of 16 cells. The shift of such a cell is that of two separate faces with the oxide between them, and not of a bonded gate stack. About half of the carbon was free CO₂.", "check_against_measurements": "This method missed its check: for six elements, differences between mean shifts were 0.32 V off, where 0.25 was allowed and predicting no change gives 0.44. That supports a large change's direction, and not its size. The other quantities are unchecked. No measured shift was compared for C. Measured with Ti alone, in other stacks: about +0.25 V for 1 nm of its oxide (Maeng et al., Applied Physics Letters 96, 082905, 2010).", "limits": "There is no silicon channel, gate metal or fixed charge, and the layer was put at the interface by hand. The potentials have no explicit long-range electrostatics. PET-MAD's energies favour large dipoles more than r²SCAN's do, so it probably exaggerates differences between layers. The slab's free faces can set its gap. The melt's height is fixed by an assumed volume for each oxide, which the added thickness mostly repeats.", "note": "This is one small glass. Its step scatters from glass to glass by 0.6 to 1.2 V, depending on the layer, so only the mean of many is a prediction. A state's shares are as the DFT code divides it among the atoms, and another division would give other shares.", "zero_of_the_shifts": "The blank only adds HfO₂ to HfO₂, which should shift nothing, yet its vacuum step lies 0.26 ± 0.05 V from that of the stack with no layer, for an unknown cause. So the zero of these shifts is unsure by about that much, and those from the blank were mostly more negative than the measured ones. This layer's mean shift is negative from the blank and positive from the stack with no layer, so the calculation doesn't show which way it moves a threshold.", "threshold_shift_of_all_cells_V": {"mean": -0.143, "standard_error": 0.059, "cells": 124, "mean_from_the_stack_with_no_layer": 0.131}, "r2SCAN": {"vacuum_step_hafnia_less_silica_eV": -1.161, "slab_gap_eV": 2.818, "highest_filled_state_shares": {"O": 0.96, "Si": 0.0, "Hf": 0.04, "Ti": 0.0, "C": 0.0}, "lowest_empty_state_shares": {"O": 0.2, "Si": 0.01, "Hf": 0.02, "Ti": 0.76, "C": 0.0}, "threshold_shift_V": -0.745, "largest_force_left_eV_per_angstrom": 1.047, "dopants": {"C": {"effective_coordination_number": 2.46, "oxygen_bond_angstrom": 1.217, "share_of_its_oxygens_on_Si": 0.2, "share_of_its_oxygens_on_Hf": 0.0}, "Ti": {"effective_coordination_number": 4.43, "oxygen_bond_angstrom": 1.876, "share_of_its_oxygens_on_Si": 0.41, "share_of_its_oxygens_on_Hf": 0.63}}, "Si_O_Si_bridges": 39, "oxygens_on_one_Si": 18, "O_O_bonds": 0}, "structure_from_the_learned_potentials": {"cell_angstrom": [10.5, 10.5, 29.0], "elements": "O O O O O Si O Si O O O O Si O Si O Si O Si O O O O Si O Si Si Si O Si O O O Si O Si Si O Si Si O O Si O O Si O Si O O O O O O O Si Si O O O O Si O O O O O O Si O O Si O Hf O O O O Hf Hf O O Hf O O Hf O O Hf O Hf O O O O O Hf O Hf O O O O O O O Hf O O O Hf Hf Hf O O Hf O Hf Hf O O O Hf Hf Hf O O O O O O Hf Hf Hf O O Hf O O O O O O Hf O O Ti O Ti O C O O O O O Ti O Ti O O Ti O O O O C Ti", "tags": "000101110101011001100000000101101110000000101101110011000101111110111101122221211211221121212222121122221221211221121212221111222112111211111212111111111111111111111111", "positions_angstrom": [[1.98, 3.914, 7.818], [7.871, 2.614, 7.936], [5.545, 5.747, 6.44], [4.678, 7.795, 10.035], [4.013, 0.08, 5.86], [0.746, 2.1, 11.471], [5.062, 6.564, 12.599], [2.214, 4.571, 10.978], [9.98, 6.447, 5.058], [7.332, 2.401, 12.776], [4.756, 4.007, 8.208], [5.88, 0.822, 11.407], [0.583, 4.335, 8.548], [6.798, 9.31, 9.988], [8.43, 8.335, 14.904], [0.914, 9.46, 8.798], [7.845, 2.907, 6.321], [0.88, 1.017, 12.643], [1.84, 0.164, 9.421], [8.814, 4.104, 5.8], [8.344, 1.584, 5.486], [6.611, 7.559, 8.117], [1.002, 4.284, 5.404], [5.262, 9.753, 6.476], [1.362, 9.98, 6.284], [8.335, 0.04, 6.008], [10.143, 5.045, 5.899], [6.713, 2.191, 11.265], [5.351, 8.254, 5.852], [4.472, 7.75, 11.65], [8.185, 7.581, 13.472], [2.798, 0.661, 8.111], [2.11, 3.02, 11.358], [6.529, 9.86, 11.469], [8.456, 4.543, 14.981], [9.176, 7.733, 5.697], [5.084, 4.227, 6.638], [10.095, 8.07, 6.993], [2.203, 3.553, 6.23], [0.196, 9.522, 7.349], [6.27, 3.27, 6.07], [4.989, 9.603, 8.063], [1.74, 2.778, 16.817], [9.394, 0.018, 7.263], [8.016, 2.021, 10.313], [5.071, 4.426, 9.773], [2.123, 1.965, 5.925], [1.935, 9.237, 12.056], [7.965, 9.953, 12.227], [3.679, 4.949, 10.437], [6.756, 10.362, 6.347], [8.835, 9.25, 5.079], [7.922, 4.856, 12.188], [0.848, 9.553, 15.829], [10.26, 2.956, 8.72], [2.582, 0.539, 6.512], [6.294, 7.138, 6.57], [2.566, 10.07, 10.768], [7.734, 7.048, 5.889], [6.494, 0.36, 14.664], [8.541, 4.559, 9.644], [7.74, 5.486, 10.696], [6.225, 5.543, 10.066], [2.908, 7.918, 11.99], [0.829, 1.251, 10.067], [10.331, 5.324, 7.501], [5.621, 3.18, 10.639], [1.05, 5.028, 9.939], [8.714, 3.001, 9.233], [3.724, 0.008, 15.871], [3.7, 4.014, 5.822], [5.735, 8.548, 9.05], [3.598, 6.398, 18.212], [1.857, 7.289, 22.414], [5.354, 0.606, 23.942], [0.106, 0.919, 22.115], [5.354, 3.413, 23.88], [2.542, 8.752, 17.525], [8.858, 2.038, 22.409], [5.566, 9.847, 16.143], [9.199, 4.697, 19.831], [1.854, 0.606, 23.937], [3.641, 2.05, 19.451], [5.812, 1.907, 20.013], [5.358, 8.666, 23.888], [5.358, 7.29, 22.418], [6.145, 0.8, 17.408], [4.414, 8.29, 14.962], [3.608, 9.954, 23.513], [2.101, 7.303, 20.24], [0.108, 9.956, 23.511], [8.402, 6.993, 10.738], [3.606, 0.92, 22.122], [8.857, 5.853, 23.939], [5.352, 5.852, 23.942], [7.111, 8.698, 21.937], [0.571, 7.85, 16.937], [0.106, 6.172, 22.12], [0.396, 0.573, 14.494], [4.102, 10.482, 19.504], [1.855, 5.852, 23.935], [3.606, 6.173, 22.119], [1.853, 3.413, 23.874], [7.106, 6.174, 22.126], [5.404, 8.832, 18.074], [3.6, 3.442, 21.924], [0.104, 4.702, 23.504], [1.471, 4.87, 19.882], [0.106, 8.693, 21.934], [8.721, 7.217, 20.322], [0.176, 3.252, 19.736], [3.603, 4.703, 23.506], [5.355, 2.038, 22.413], [8.894, 2.151, 20.179], [2.096, 7.09, 15.667], [7.108, 9.956, 23.518], [0.1, 8.257, 18.736], [1.855, 2.038, 22.406], [7.004, 7.736, 19.375], [1.86, 8.664, 23.883], [8.855, 3.414, 23.878], [0.102, 3.444, 21.921], [3.419, 5.801, 16.34], [3.386, 5.494, 20.011], [0.02, 6.529, 19.692], [9.248, 1.855, 14.277], [7.105, 3.447, 21.927], [7.107, 0.923, 22.128], [8.858, 8.665, 23.891], [10.407, 5.916, 17.68], [0.46, 2.993, 17.799], [7.105, 4.703, 23.51], [7.511, 3.426, 19.709], [3.575, 8.526, 19.149], [7.424, 6.559, 17.852], [8.861, 0.607, 23.939], [8.615, 5.287, 16.903], [1.834, 2.108, 20.286], [5.157, 7.167, 20.211], [6.888, 8.304, 15.445], [5.247, 2.77, 14.748], [3.615, 8.696, 21.932], [2.354, 4.202, 16.304], [8.858, 7.292, 22.419], [9.036, 9.833, 14.619], [9.972, 3.034, 11.799], [8.849, 3.718, 13.362], [2.92, 2.052, 17.671], [2.699, 9.139, 15.44], [9.34, 7.445, 15.876], [0.677, 5.438, 12.892], [5.441, 8.951, 12.265], [7.438, 9.673, 19.379], [2.1, 9.656, 13.658], [5.131, 5.817, 15.241], [0.339, 8.888, 11.835], [7.878, 0.726, 13.698], [0.271, 4.583, 13.69], [6.016, 0.177, 19.051], [4.32, 3.942, 19.38], [5.129, 3.755, 16.837], [5.652, 7.166, 14.256], [1.319, 1.89, 15.546], [1.903, 5.396, 12.394], [7.765, 3.741, 17.814], [10.446, 6.413, 12.504], [5.201, 3.246, 15.792], [9.337, 7.829, 12.033]]}, "structure_after_r2SCAN": {"cell_angstrom": [10.5, 10.5, 29.0], "elements": "O O O O O Si O Si O O O O Si O Si O Si O Si O O O O Si O Si Si Si O Si O O O Si O Si Si O Si Si O O Si O O Si O Si O O O O O O O Si Si O O O O Si O O O O O O Si O O Si O Hf O O O O Hf Hf O O Hf O O Hf O O Hf O Hf O O O O O Hf O Hf O O O O O O O Hf O O O Hf Hf Hf O O Hf O Hf Hf O O O Hf Hf Hf O O O O O O Hf Hf Hf O O Hf O O O O O O Hf O O Ti O Ti O C O O O O O Ti O Ti O O Ti O O O O C Ti", "tags": "000101110101011001100000000101101110000000101101110011000101111110111101122221211211221121212222121122221221211221121212221111222112111211111212111111111111111111111111", "positions_angstrom": [[1.98, 3.914, 7.818], [7.871, 2.614, 7.936], [5.545, 5.747, 6.44], [4.706, 7.795, 10.017], [4.013, 0.08, 5.86], [0.866, 2.062, 11.43], [5.094, 6.527, 12.52], [2.301, 4.509, 10.91], [9.98, 6.447, 5.058], [7.4, 2.41, 12.78], [4.756, 4.007, 8.208], [5.9, 0.843, 11.371], [0.583, 4.335, 8.548], [6.821, 9.328, 9.981], [8.622, 8.277, 14.735], [0.914, 9.46, 8.798], [7.845, 2.907, 6.321], [1.065, 0.949, 12.566], [1.862, 0.154, 9.403], [8.814, 4.104, 5.8], [8.344, 1.584, 5.486], [6.611, 7.559, 8.117], [1.002, 4.284, 5.404], [5.262, 9.753, 6.476], [1.362, 9.98, 6.284], [8.335, 0.04, 6.008], [10.143, 5.045, 5.899], [6.753, 2.201, 11.276], [5.351, 8.254, 5.852], [4.51, 7.76, 11.626], [8.72, 7.519, 13.307], [2.798, 0.661, 8.111], [2.238, 2.935, 11.183], [6.552, 9.886, 11.462], [8.532, 4.382, 14.938], [9.176, 7.733, 5.697], [5.084, 4.227, 6.638], [10.095, 8.07, 6.993], [2.203, 3.553, 6.23], [0.196, 9.522, 7.349], [6.27, 3.27, 6.07], [4.989, 9.603, 8.063], [1.979, 2.597, 16.659], [9.394, 0.018, 7.263], [8.073, 2.038, 10.341], [5.126, 4.434, 9.754], [2.123, 1.965, 5.925], [2.035, 9.305, 12.027], [7.976, 10.004, 12.228], [3.745, 4.974, 10.412], [6.756, 10.362, 6.347], [8.835, 9.25, 5.079], [7.994, 4.898, 12.132], [0.988, 9.481, 15.82], [10.26, 2.956, 8.72], [2.582, 0.539, 6.512], [6.294, 7.138, 6.57], [2.668, 10.094, 10.713], [7.734, 7.048, 5.889], [6.582, 0.343, 14.644], [8.578, 4.557, 9.606], [7.789, 5.515, 10.634], [6.271, 5.56, 10.02], [2.95, 7.932, 11.963], [0.812, 1.204, 10.039], [10.331, 5.324, 7.501], [5.691, 3.21, 10.638], [1.105, 5.001, 9.928], [8.724, 2.996, 9.222], [3.968, -0.178, 15.75], [3.7, 4.014, 5.822], [5.758, 8.563, 9.045], [3.824, 6.147, 17.973], [2.111, 6.806, 22.197], [5.609, 0.123, 23.725], [0.361, 0.436, 21.898], [5.608, 2.93, 23.663], [2.755, 8.524, 17.379], [9.112, 1.556, 22.192], [5.771, 9.618, 16.012], [9.428, 4.27, 19.512], [2.109, 0.123, 23.72], [3.897, 1.74, 19.272], [6.039, 1.506, 19.886], [5.612, 8.183, 23.671], [5.612, 6.807, 22.201], [6.465, 0.444, 17.323], [4.473, 7.923, 15.07], [3.862, 9.472, 23.296], [2.364, 6.902, 20.043], [0.363, 9.474, 23.294], [8.441, 7.011, 10.565], [3.86, 0.438, 21.905], [9.111, 5.371, 23.722], [5.606, 5.37, 23.724], [7.365, 8.215, 21.72], [0.638, 7.667, 16.794], [0.361, 5.69, 21.903], [0.544, 0.472, 14.416], [4.311, 10.162, 19.308], [2.109, 5.37, 23.718], [3.86, 5.69, 21.902], [2.107, 2.93, 23.657], [7.36, 5.691, 21.909], [5.635, 8.508, 17.94], [3.854, 2.96, 21.707], [0.358, 4.219, 23.287], [1.747, 4.47, 19.629], [0.36, 8.21, 21.716], [8.971, 6.764, 20.115], [0.431, 2.839, 19.533], [3.857, 4.22, 23.289], [5.61, 1.556, 22.196], [9.152, 1.73, 19.961], [2.08, 6.943, 15.485], [7.362, 9.473, 23.301], [0.378, 7.942, 18.66], [2.11, 1.555, 22.189], [7.252, 7.366, 19.258], [2.114, 8.181, 23.666], [9.11, 2.932, 23.661], [0.356, 2.961, 21.704], [3.503, 5.721, 16.085], [3.667, 5.152, 19.73], [0.298, 6.157, 19.471], [9.424, 1.814, 14.196], [7.359, 2.964, 21.71], [7.361, 0.441, 21.911], [9.112, 8.182, 23.674], [10.584, 5.679, 17.473], [0.631, 2.721, 17.568], [7.359, 4.221, 23.294], [7.727, 2.98, 19.539], [3.801, 8.203, 18.99], [7.59, 6.211, 17.702], [9.116, 0.124, 23.722], [8.756, 4.861, 16.897], [2.072, 1.683, 20.073], [5.389, 6.751, 20.015], [7.014, 8.148, 15.06], [4.482, 2.234, 13.528], [3.87, 8.214, 21.715], [2.569, 4.053, 16.225], [9.112, 6.809, 22.202], [9.144, 9.814, 14.574], [10.145, 3.043, 11.839], [8.95, 3.72, 13.28], [3.123, 1.842, 17.524], [2.81, 9.017, 15.447], [9.391, 7.47, 15.862], [0.755, 5.493, 12.711], [5.47, 8.957, 12.243], [7.701, 9.289, 19.243], [2.204, 9.616, 13.647], [5.26, 5.46, 15.094], [0.446, 8.981, 11.768], [7.994, 0.732, 13.697], [0.136, 4.931, 13.63], [6.266, -0.217, 18.927], [4.669, 3.613, 19.157], [5.193, 2.733, 15.676], [5.694, 6.893, 14.212], [1.615, 1.764, 15.337], [2.008, 5.17, 12.423], [7.796, 3.32, 17.644], [10.752, 6.401, 11.968], [4.831, 2.482, 14.599], [9.558, 7.803, 11.762]]}, "run_times": ["melt and quench of 2 cells with the learned potential PET-MAD, 64 runs (168 atoms): 2,254 to 6,858 s each on 4 vCPUs (AMD EPYC, Intel Xeon).", "r²SCAN relaxation, 124 runs (168 atoms): 97 to 1,110 s each on 16 vCPUs (AMD EPYC, Intel Xeon).", "HSE06 single point, 4 runs (168 atoms): 434 to 783 s each on 16 vCPUs (AMD EPYC, Intel Xeon)."]}